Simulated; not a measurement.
{"formula": "Cs2SnS3", "space_group": "C2/m", "property": "relaxed structure and formation energy", "method": {"name": "r²SCAN+rVV10", "program": "dft"}, "notes": ["The values with spin–orbit coupling rest on a further run, with no atom moved. All the others leave it out.", "The hull is built from a list of measured and predicted phases of these elements, in the same method. Most of those were relaxed by a learned potential and then loosely by DFT, which in a few left the potential's cell as it was.", "A label such as Cs1 counts that element's sites, in the structure's order.", "The formation energy is relative to bcc Cs, grey Sn and orthorhombic S₈.", "The gap in r²SCAN+rVV10 is typically 20 to 30% too narrow, by our tests."], "caution": "Some of these results are doubtful; see the notes after them.", "values": {"formation_energy_eV_per_atom": -1.16, "energy_above_hull_meV_per_atom": 0, "cohesive_energy_eV_per_atom": 3.54, "band_gap_eV": 2.84, "gap_is_direct": true, "least_direct_gap_eV": 2.84, "density_g_per_cm3": 3.73, "volume_Å3_per_atom": 35.69, "magnetic_order": "none", "formation_energy_with_spin_orbit_eV_per_atom": -1.159, "band_gap_with_spin_orbit_eV": 2.84, "least_direct_gap_with_spin_orbit_eV": 2.84, "dimensions_of_bonding": 3, "is_polar": false, "nearest_neighbours_Å": {"Sn–S": 2.34, "Cs–S": 3.39}, "neighbours": {"Cs1": "7 S at 3.39 to 3.65 Å", "Cs2": "7 S at 3.55 to 4.05 Å [2 more S at 4.49 Å]", "Sn": "4 S (2 at 2.34 and 2 at 2.48 Å) [SnS₄ tetrahedron, angles 94 to 119°]", "S1": "2 Sn at 2.48 Å (86° apart) and 4 Cs (2 at 3.64 and 2 at 4.05 Å)", "S2": "1 Sn at 2.34 Å and 5 Cs at 3.39 to 3.66 Å", "S3": "1 Sn at 2.34 Å and 5 Cs at 3.56 to 3.65 Å"}, "shortest_distances_of_other_pairs_Å": {"Sn–Sn": 3.39}, "lowest_mixture_of_other_formulas": [{"formula": "Cs6Sn2S7", "space_group": "P2_12_12_1", "share_of_atoms": 0.625, "formation_energy_eV_per_atom": -1.245, "structure_is_by_analogy": true}, {"formula": "Cs2Sn2S5", "space_group": "C2/c", "share_of_atoms": 0.375, "formation_energy_eV_per_atom": -0.945, "structure_is_by_analogy": true}], "energy_above_that_mixture_meV_per_atom": -28}, "structure": {"cell": {"a": 14.171, "b": 7.244, "c": 10.157, "beta": 124.76}, "sites": [["Cs", "4i", 0.0808, 0, 0.3609], ["Cs", "4i", 0.307, 0, 0.1848], ["Sn", "4i", 0.3787, 0, 0.811], ["S", "4g", 0, 0.25, 0], ["S", "4i", 0.1995, 0, 0.7726], ["S", "4i", 0.3862, 0, 0.5869]], "relaxed_in": "r²SCAN+rVV10", "before_relaxation": {"source": "a guess, made by putting other elements into another crystal's structure, and relaxing or resizing it with learned potentials", "space_group": "P-1", "cell": {"a": 7.286, "b": 7.968, "c": 8.911, "alpha": 74.79, "beta": 70.9, "gamma": 66.13}, "sites": [["Cs", "2i", 0.0768, 0.2015, 0.1411], ["Cs", "2i", 0.3418, 0.5522, 0.3096], ["Sn", "2i", 0.37, 0.0573, 0.6883], ["S", "2i", 0.1726, 0.3668, 0.7243], ["S", "2i", 0.2827, 0.9548, 0.4877], ["S", "2i", 0.3885, 0.8264, 0.9145]]}}, "notes_on_the_results": {"notes": ["DFT reaches this structure both by itself and after a learned potential has taken the relaxation's first steps. No distortion of lower symmetry was looked for, except any that an order of spins or orbitals brings, so the crystal may be unstable against one.", "The crystal's relaxation began in space group P-1 with 12 atoms in the primitive cell, and ended within 0.03 Å of the higher symmetry of space group C2/m.", "Through its 4 S, Sn shares an edge with 1 Sn. That count leaves out Cs.", "Another structure of this formula, one built by analogy with a form of K₂SnS₃, in space group P-1, is level with the crystal, and has nearly the same volume.", "The relaxed crystal is itself among the listed phases, one built by analogy with a form of Cs₂SnSe₃.", "No moments survive from a start with parallel spins.", "The band gap is direct, at Γ."], "on_the_method": {"known_error": "On compounds with a large volume per atom in our tests, it missed measured formation enthalpies by 0.06 eV per atom and volumes by 1.7% on average. Its competing phases and elements may have used any of our builds. Put on one zero, their energies agreed within 0.13 meV per atom in nine of ten, but about one magnetic run in fifty ended in another state."}}, "run_times": {"relaxation_and_ground_state": ["The learned potential PET-MAD, first guess at the structure, which DFT may not use (12 atoms): 9 s on 4 vCPUs (AMD EPYC).", "r²SCAN+rVV10 single point, 2 runs (12 atoms, 36 k-points, spin-polarised): 6 to 10 s each on 16 vCPUs.", "r²SCAN+rVV10 single point (12 atoms, 18 k-points): 18 s on 4 vCPUs (Intel Xeon).", "r²SCAN+rVV10 relaxation, 4 runs (12 atoms): from 9 s (18 k-points, 6 steps) to 21 s (36 k-points, 9 steps) on 16 vCPUs (Intel Xeon), summing to 64 s.", "r²SCAN+rVV10 single point with band energies, 2 runs (12 atoms, 36 k-points): 12 s (bands at 7 k-points) and 23 s (bands at 119 k-points) on 16 vCPUs (Intel Xeon).", "r²SCAN+rVV10+SOC single point with band energies (12 atoms, 18 k-points, bands at 12 k-points): 16 s on 16 vCPUs (Intel Xeon).", "Together these used 37 vCPU-minutes."]}}